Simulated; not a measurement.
{"formula": "Ba2ZrO4", "space_group": "Pbam", "property": "infrared spectrum", "method": {"name": "r²SCAN, from the harmonic vibrations at Γ and the Born charges", "program": "dft", "known_error": "In our tests of r²SCAN on 200 measured infrared and Raman lines of 41 crystals, half of the frequencies were within 1.6% and nine in ten within 7%, soft ones worst, but no intensity was compared with a measurement."}, "notes": ["By symmetry, the optical modes are 6Ag + 6B1g + 3B2g + 3B3g, seen in Raman spectra alone; 3B1u + 7B2u + 7B3u, seen in infrared spectra alone; and 4Au, seen in neither.", "Only a few kinds of bond are examined in naming a mode's motion, so it may also stretch others.", "The lines are at their harmonic, transverse frequencies, and a negative one is imaginary. Stability away from Γ wasn't calculated. Intensities are areas, averaged over directions and for a mole of the formula as it's written. A relative one has the largest as 100, and is null where symmetry forbids the line. Brackets give the direction of the field that is absorbed. Only the main shares of the kinetic energy are given.", "The remaining notes are on the crystal's structure and ground state.", "The gap in r²SCAN is typically 20 to 30% too narrow, by our tests."], "caution": "Some of these results are doubtful; see the notes after them.", "values": {"infrared_active_lines": 17, "strongest_line_cm-1": null, "as_calculated_for_the_unstable_structure": {"strongest_line_cm-1": 341, "its_intensity_km_per_mol": 1205, "total_intensity_km_per_mol": 6441, "highest_polar_longitudinal_frequency_cm-1": 597, "lines": [{"frequency_cm-1": -59, "symmetry": "B1u (∥ c)", "relative_intensity": 94, "raman_active": false, "kinetic_energy": "Zr 71%, O 21%", "motion": "stretches Zr–O"}, {"frequency_cm-1": -54, "symmetry": "Au", "relative_intensity": null, "raman_active": false, "kinetic_energy": "Zr 90%", "motion": "stretches Zr–O"}, {"frequency_cm-1": 72, "symmetry": "B2g", "relative_intensity": null, "raman_active": true, "kinetic_energy": "Ba 96%"}, {"frequency_cm-1": 74, "symmetry": "Ag", "relative_intensity": null, "raman_active": true, "kinetic_energy": "Ba 93%"}, {"frequency_cm-1": 83, "symmetry": "B3g", "relative_intensity": null, "raman_active": true, "kinetic_energy": "Ba 100%"}, {"frequency_cm-1": 85, "symmetry": "Au", "relative_intensity": null, "raman_active": false, "kinetic_energy": "Ba 100%"}, {"frequency_cm-1": 87, "symmetry": "B3u (∥ a)", "relative_intensity": 0, "raman_active": false, "kinetic_energy": "Ba 91%"}, {"frequency_cm-1": 93, "symmetry": "B2u (∥ b)", "relative_intensity": 2, "raman_active": false, "kinetic_energy": "Zr 41%, Ba 36%, O 23%"}, {"frequency_cm-1": 116, "symmetry": "B1g", "relative_intensity": null, "raman_active": true, "kinetic_energy": "Ba 92%"}, {"frequency_cm-1": 119, "symmetry": "Ag", "relative_intensity": null, "raman_active": true, "kinetic_energy": "Ba 97%"}, {"frequency_cm-1": 144, "symmetry": "B3u (∥ a)", "relative_intensity": 8, "raman_active": false, "kinetic_energy": "Zr 55%, O 36%"}, {"frequency_cm-1": 147, "symmetry": "Au", "relative_intensity": null, "raman_active": false, "kinetic_energy": "O 90%", "motion": "stretches Zr–O"}, {"frequency_cm-1": 154, "symmetry": "B2u (∥ b)", "relative_intensity": 28, "raman_active": false, "kinetic_energy": "Ba 35%, Zr 34%, O 32%"}, {"frequency_cm-1": 160, "symmetry": "B1u (∥ c)", "relative_intensity": 88, "raman_active": false, "kinetic_energy": "O 67%, Ba 25%"}, {"frequency_cm-1": 164, "symmetry": "B3u (∥ a)", "relative_intensity": 25, "raman_active": false, "kinetic_energy": "Zr 44%, Ba 33%, O 23%"}, {"frequency_cm-1": 164, "symmetry": "B1g", "relative_intensity": null, "raman_active": true, "kinetic_energy": "Ba 99%"}, {"frequency_cm-1": 178, "symmetry": "B2u (∥ b)", "relative_intensity": 4, "raman_active": false, "kinetic_energy": "Ba 59%, O 23%, Zr 18%"}, {"frequency_cm-1": 211, "symmetry": "Ag", "relative_intensity": null, "raman_active": true, "kinetic_energy": "O 91%"}, {"frequency_cm-1": 237, "symmetry": "B1g", "relative_intensity": null, "raman_active": true, "kinetic_energy": "O 93%"}, {"frequency_cm-1": 281, "symmetry": "B3u (∥ a)", "relative_intensity": 17, "raman_active": false, "kinetic_energy": "O 96%"}, {"frequency_cm-1": 307, "symmetry": "B3g", "relative_intensity": null, "raman_active": true, "kinetic_energy": "O 100%", "motion": "stretches Zr–O"}, {"frequency_cm-1": 310, "symmetry": "B2g", "relative_intensity": null, "raman_active": true, "kinetic_energy": "O 100%", "motion": "stretches Zr–O"}, {"frequency_cm-1": 321, "symmetry": "B2g", "relative_intensity": null, "raman_active": true, "kinetic_energy": "O 97%"}, {"frequency_cm-1": 322, "symmetry": "B1u (∥ c)", "relative_intensity": 19, "raman_active": false, "kinetic_energy": "O 97%"}, {"frequency_cm-1": 332, "symmetry": "Au", "relative_intensity": null, "raman_active": false, "kinetic_energy": "O 100%"}, {"frequency_cm-1": 335, "symmetry": "B3g", "relative_intensity": null, "raman_active": true, "kinetic_energy": "O 100%"}, {"frequency_cm-1": 337, "symmetry": "B2u (∥ b)", "relative_intensity": 31, "raman_active": false, "kinetic_energy": "O 72%, Zr 27%", "motion": "stretches Zr–O"}, {"frequency_cm-1": 337, "symmetry": "Ag", "relative_intensity": null, "raman_active": true, "kinetic_energy": "O 99%"}, {"frequency_cm-1": 341, "symmetry": "B3u (∥ a)", "relative_intensity": 100, "raman_active": false, "kinetic_energy": "O 59%, Zr 41%", "motion": "stretches Zr–O"}, {"frequency_cm-1": 353, "symmetry": "B2u (∥ b)", "relative_intensity": 59, "raman_active": false, "kinetic_energy": "O 52%, Zr 44%"}, {"frequency_cm-1": 374, "symmetry": "B3u (∥ a)", "relative_intensity": 4, "raman_active": false, "kinetic_energy": "O 94%"}, {"frequency_cm-1": 404, "symmetry": "B2u (∥ b)", "relative_intensity": 6, "raman_active": false, "kinetic_energy": "O 88%"}, {"frequency_cm-1": 420, "symmetry": "B1g", "relative_intensity": null, "raman_active": true, "kinetic_energy": "O 100%"}, {"frequency_cm-1": 425, "symmetry": "B2u (∥ b)", "relative_intensity": 48, "raman_active": false, "kinetic_energy": "O 96%", "motion": "stretches Zr–O"}, {"frequency_cm-1": 445, "symmetry": "Ag", "relative_intensity": null, "raman_active": true, "kinetic_energy": "O 100%", "motion": "stretches Zr–O"}, {"frequency_cm-1": 491, "symmetry": "B1g", "relative_intensity": null, "raman_active": true, "kinetic_energy": "O 99%"}, {"frequency_cm-1": 561, "symmetry": "B3u (∥ a)", "relative_intensity": 2, "raman_active": false, "kinetic_energy": "O 76%, Zr 23%", "motion": "stretches Zr–O"}, {"frequency_cm-1": 599, "symmetry": "Ag", "relative_intensity": null, "raman_active": true, "kinetic_energy": "O 100%", "motion": "stretches Zr–O"}, {"frequency_cm-1": 612, "symmetry": "B1g", "relative_intensity": null, "raman_active": true, "kinetic_energy": "O 99%", "motion": "stretches Zr–O"}]}}, "structure": {"cell": {"a": 6.436, "b": 10.703, "c": 3.453}, "sites": [["Ba", "4g", 0.0628, 0.3228, 0], ["Zr", "2b", 0, 0, 0.5], ["O", "4g", 0.1985, 0.0474, 0], ["O", "4h", 0.1279, 0.8227, 0.5]], "relaxed_in": "r²SCAN", "starting_structure": "a guess, made by putting other elements into a known structure and scaling its cell"}, "ground_state": {"method": "r²SCAN", "program": "dft", "energy_above_hull_meV_per_atom": 120, "magnetic_order": "none"}, "notes_on_the_results": {"notes": ["The second strongest line, at 59i cm⁻¹, is 94% as strong as the strongest, so a small error could make them change places. No line or strength counts as a value, since the structure is unstable.", "The Born charges, as means over directions and each element's atoms, are 2.74 for Ba, 5.03 for Zr and −2.63 for O. A line's dipole needn't follow from the mean Born charges, since their principal values run from 2.36 to 3.43 for Ba, from 3.46 to 6.22 for Zr and from −3.32 to −1.85 for O.", "An imaginary frequency means that in r²SCAN the crystal would distort along that vibration. Moving the atoms along the vibration at 59i cm⁻¹ would lower the space group to Pba2.", "The remaining notes are on the crystal's structure and ground state.", "The crystal lies 120 meV per atom above another structure of this formula, a measured one (COD 1534861) in space group I4/mmm."]}, "run_times": {"this_property": ["r²SCAN DFPT Γ-point phonons, permittivity and Born charges with their ground state (14 atoms, 48 k-points, further k-points of its own for the field's response): 29 s on 16 vCPUs (AMD EPYC)."]}}